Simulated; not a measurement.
{"formula": "Ag2Ga2Al3", "space_group": "P-1", "property": "optical response and colour of a metal", "method": {"name": "r²SCAN", "program": "dft", "known_error": "In our tests on 21 metals, its reflectance near 633 nm missed the measured one by 4 percentage points in the median, but by 19 to 28 in copper, TiN and AuAl₂, and in an earlier test by 38 in VN."}, "notes": ["The spectrum is that of independent particles, without local fields or spin–orbit coupling. The free electrons' damping isn't calculated, but taken as 0.1 eV. The transitions between bands are smeared by 0.1 eV, and their lifetimes, which would smooth peaks and dips, are left out.", "A reflectance is a flat surface's at normal incidence, and the colour is that of its mirror reflection in daylight. They and ε are means over polarisations. The film is free-standing and has that mean ε, and the sunlight is AM1.5G. The sphere is far smaller than the wavelength, and a value for a range is a mean over photon energy. The dip is the lowest clear local minimum from 390 to 750 nm, and its place is only rough.", "r²SCAN puts the filled d bands of Ag too high, so any transitions from them begin too low, in a true metal by some tenths of an eV.", "The lowest plasmon is taken as the first energy at which ε₁ rises through zero with an ε₂ under 2, or under 5 if that zero is sharp. The strongest peak of energy loss can lie far higher. Over 8 eV ε₁ often grazes zero, so the plasmon can be many eV wide, and another zero could have counted. Its energy hasn't been tested against measurement.", "The remaining notes are on the crystal's structure and ground state.", "The crystal's structure is within 0.1 Å of space group C2/m."], "structure": {"cell": {"a": 4.057, "b": 4.944, "c": 6.423, "alpha": 96.51, "beta": 90.5, "gamma": 113.75}, "sites": [["Ag", "2i", 0.43, 0.8563, 0.2752], ["Ga", "2i", 0.1449, 0.2883, 0.4235], ["Al", "1a", 0, 0, 0], ["Al", "2i", 0.2833, 0.5682, 0.857]], "relaxed_in": "r²SCAN", "starting_structure": "a calculated one from the Alexandria database"}, "values": {"unscreened_plasma_energy_of_free_electrons_eV": 8.71, "least_unscreened_plasma_energy_over_polarisations_eV": 7.26, "polarisation_of_plasmon_and_onset": "in the direction in which the crystal conducts best", "lowest_plasmon_eV": 14.37, "interband_onset_eV": null, "reflectance_percent": {"450 nm": 78, "550 nm": 79, "633 nm": 80, "650 nm": 80}, "permittivity_at_633_nm": {"ε1": -28, "ε2": 25}, "dip_in_reflectance": {"wavelength_nm": 500, "reflectance_percent": 77}, "interband_ε2": {"0.5 eV": 139, "0.75 eV": 78, "1 eV": 55, "1.25 eV": 39, "1.5 eV": 31, "2 eV": 23, "3 eV": 12, "5 eV": 2.3}, "plasmonic_quality_−ε1/ε2_at_633_nm": 1.1, "colour_CIELAB": {"L*": 91, "a*": 1, "b*": 0, "C*": 1}, "sunlight_absorbed_by_an_opaque_piece_percent": 16, "daylight_through_a_10_nm_film_percent": 14, "width_of_hyperbolic_range_eV": 0.0, "absorption_of_a_small_sphere_in_water_um2_per_um3": {"400 to 700 nm": 6.9, "700 to 1350 nm": 1.5}, "mean_interband_ε2_from_800_to_2500_nm": 62}, "ground_state": {"method": "r²SCAN", "program": "dft", "energy_above_hull_meV_per_atom": 100, "magnetic_order": "none"}, "notes_on_the_results": {"notes": ["The free electrons' plasma energy is 8.71 eV (9.5 at 28° from c, 9.2 at 5° from a and 7.3 at 29° from b). The plasmon is given for light polarised in the direction in which the crystal conducts best. With the transitions between bands, the lowest plasmon lies at 14.37 eV, where that polarisation's ε₁ rises through zero and ε₂, with the free electrons' part, is 0.52.", "For light polarised in the direction in which the crystal conducts best, the ε₂ of the transitions between bands is already over 1 at 0.3 eV, the lowest energy that is looked at, so no onset is given. A clear window, in which it stays under 1 just above the plasmon, is looked for only where the plasmon lies under 5 eV.", "At 633 nm, depending on the polarisation, the reflectance runs from 77 to 82%, a contrast of 5 points.", "The absorption of a small sphere of it in water has no strong, clear peak between 0.5 and 5 eV, but rises to 107 μm² per μm³ by 5 eV. The sphere's plasmon needs ε₁ near −3.5 and a small ε₂."]}, "run_times": {"this_property": ["r²SCAN single point with independent-particle optics (7 atoms, 528 k-points, 264-point k-mesh for the optics, 75 bands, k·p interpolation between the k-points): 46 s on 16 vCPUs (AMD EPYC)."]}}